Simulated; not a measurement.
{"film": "amorphous In–Ga–Zn oxide (In:Ga:Zn = 2:3:1)", "defect": "one added H", "series": "Added H atoms in amorphous In–Ga–Zn oxide (In:Ga:Zn = 2:3:1), from site to site", "method": "Plane-wave PAW DFT in our DFT code, at the one k-point (¼, ¼, ¼) and at the film's own fixed lattice. r²SCAN found the structures, with the middle of a smooth cutoff at 330 eV in the searches and then at 540 eV. HSE06, DD-PBE0 and HISS are single points at those structures, at 510 eV. DD-PBE0 has 1/ε∞ = 0.282 of exact exchange, by the film's calculated ε∞, and HISS is a double range-separated hybrid. An even number of electrons was relaxed without spin, and then tested for a lower magnetic state in r²SCAN, but in the hybrids only at saddles with a narrow gap. \"HSE06, relaxed\" is no single point, but has each structure converged again in HSE06. At each charge DFT relaxed starting structures about the site, and for a full shell that stayed there a learned potential proposed more. The lowest form at the site was taken, which needn't be the lowest in the cell. Where hops were searched, it then settled, step by step, into any lower minimum that it reaches with its electrons kept, either over less than 0.2 eV or, if that minimum is no hop away, by a way no higher than its lowest hop. Values are for the settled form unless they say otherwise. H was searched throughout one sphere, of radius 3.5 Å about an O, so its forms lie at different places. At +1 it's a hydroxyl. At −1 it was searched as H⁻ on metal, and separately as a hydroxyl beside two electrons that metals trap within 4.2 Å of the H, and a level takes the lower of those in each method unless it says otherwise. That second search mostly began by drawing two metals together as the O between them made way. It had no learned potential, hops or settling, so how fast its form arises is unknown, and charge 0 wasn't started from it. A formation energy has the Fermi level at the conduction edge, counts O from ½O₂ and H from ½H₂ at rest, and has Kumagai and Oba's correction for a charge's images. A level (q/q′) is the Fermi level at which those charges tie. Levels are counted from the same method's conduction edge in the perfect cell, with its atoms at rest, so a negative one is in the gap and a positive one in the band. That edge is at Γ, from a 2×2×2 mesh. Electrons that spread over more than a quarter of the atoms are the band's, and give no value. Atoms' shares and charges, lengths and harmonic wavenumbers are r²SCAN's. A free energy adds the ideal gas and three modes for each atom that comes or goes, and no other change in the film's vibrations or edges. To see whether the glass itself had relaxed, each full shell's form was undone, with any missing O put back in the best of up to 25 holes. A form one hop away wasn't, and may include such a gain. It's the end of one of the lowest few hops, and others may end lower. In, Ga and Zn count as bonded to O within 2.65, 2.35 and 2.5 Å, and to H within 2.45, 2.2 and 2.25. A bond to O is broken or made if it passes that by 0.15 Å on both sides. Coordinates are in Å from the O, the vacant site, the H or the middle of two H.", "film's_making": "The film is modelled by 8 cubic, periodic and stoichiometric cells of 174 atoms, with no surface and no hydrogen of their own. A learned potential cooled each from a melt, at 10 K/ps from 1,900 to 700 K, at no pressure. r²SCAN relaxed the cells to zero pressure, though a cube keeps a shear stress of about 1 GPa, and aged them: it put a vacancy (neutral, and +2) or a proton at each O, or a hydride beside each metal atom, relaxed, undid that and relaxed again, and kept any form that was over 0.04 eV lower with no O–O or metal–metal bond. A wider search can still find lower ones. A sputtered or ALD film isn't made so, and its structure may differ.", "known_errors": "At 34 sites r²SCAN's search was repeated with twice the effort and another seed. Of their 60 forms, 49 kept their energy within 0.05 eV. Seven came out lower, by up to 0.4 eV (about 30% of r²SCAN's gap), and four higher, by up to 0.75. Forms in five compositions were relaxed again in cells eight times as large, in r²SCAN at the lower cutoff and with no new search. Some bare vacancies then gave their electrons to the band, and fell by 0.4 to 1.5 eV (30% of r²SCAN's gap or more), so the small cell can hold forms that a film wouldn't. They were all three neutral ones whose filled level lay within 0.3 eV of the conduction edge, three of 13 from there to 0.7, and seven of nine at +1 within 0.6, but none of 13 deeper forms. With electrons kept at the defect, 39 levels moved by 0.05 eV (root mean square; 4% of that gap), and 81 formation energies by 0.06, but 20 others, in which more than five atoms move over 0.5 Å, by 0.18 (15%). At the same structures, 16 r²SCAN levels differed in VASP by 0.04 eV, and 40 formation energies by 0.07 (root mean squares; 3 and 5% of the gap). From each method's conduction edge, 29 levels lay on average 0.57 eV higher in r²SCAN than in the RPA with G₀W₀'s edge, and 0.40 higher in HSE06 (19 and 14% of G₀W₀'s gap). DD-PBE0's and HISS's differed from the RPA's by 2 and 5% of it (root mean squares), though their gaps are 17% wider. Those tests were made before the hydroxyl was searched at −1. With about twice the starts its energy stayed within 0.05 eV at 17 of 24 sites, fell at six, by up to 0.3 eV (about 25% of r²SCAN's gap), and rose at one, by 0.4. A site then also starts from the whole cell's other minima, which lowered about one in eight, by a median of 0.3 eV and up to 1.2. Others may be missed by as much. In cells eight times as large, 20 forms with two electrons trapped beside one H were relaxed again too. Five of the nine whose filled level lay over r²SCAN's conduction edge or within 0.3 eV of it gave them to the band, but none of 11 deeper ones. With their electrons kept, their levels moved by 0.05 eV (root mean square; 3% of r²SCAN's gap). With the hydroxyl, 13 r²SCAN levels differed in VASP by 0.02 eV (2% of the gap), and 11 lay on average 0.57 eV over the RPA's, HSE06's 0.36 over, DD-PBE0's 0.04 under and HISS's 0.06 over (19, 12, 1 and 2% of G₀W₀'s gap). The correction for images puts its whole charge at the H, which by a model of two point charges lowers its level by about 0.02 eV.", "lab_check": "We found no measured thermodynamic level or formation energy of this defect in an amorphous film, so those and their trends with composition are unchecked. r²SCAN and HSE06 make H a shallow donor in crystalline ZnO, In₂O₃ and β-Ga₂O₃, as H or muonium is observed to be, while DD-PBE0 and HISS put its (+1/−1) level 0.3 eV under β-Ga₂O₃'s conduction edge. In dense amorphous InGaZnO₄ each method makes the lowest H⁺ stabler than the lowest H⁻ up to the conduction edge, in all eight cells, and in HSE06 no neutral atom was stable at any of 58 sites, as measured carriers and muons imply. A hydroxyl beside two trapped electrons, which was searched after that check, is stabler than the cell's lowest H⁺ at the edge in one of them in DD-PBE0 and HISS, and in none in r²SCAN or HSE06. With no bar set, H⁻'s filled level there (at the 50 or so sites where it stood out from the valence band) was on average 27% shallower in HSE06 than a measured state that grows with H but may be OH's, and 3 to 6% deeper in HISS and DD-PBE0. Five of hydrogen's harmonic wavenumbers in crystalline ZnO and In₂O₃ were 5.3% from measured ones in r²SCAN (root mean square, with the stretches' anharmonicity taken out), which just misses our bar of 5%. HSE06's gap of amorphous InGaZnO₄ is 21% under measured ones, and DD-PBE0's and HISS's are 8 to 9% over.", "cell": {"atoms": "In24 Ga36 Zn12 O102", "side_Å": 12.98, "film's_density_g/cm³": 5.81}, "site": "cell 2, site 93, an O that was chosen at random, apart from its cell's others", "cell's_gap_eV": {"r²SCAN": 1.59, "HSE06": 2.67, "DD-PBE0": 3.68, "HISS": 3.64, "HSE06, relaxed": 2.68}, "calculated_static_permittivity_in_the_correction": 12.9, "charges": [{"charge": "+1", "starting_structures": "56, of which 11 went to another place or bonding", "hydrogen_is": "a hydroxyl", "hydrogen": [{"nearest_O_Å": 0.979, "next_O_Å": 1.96, "between_those_O_Å": 2.88, "nearest_O's_metals": "Ga at 1.91 Å (5 O), In at 2.16 Å (6 O)", "Bader_charge_e": 0.61}], "from_the_chosen_site_Å": 1.14, "film's_change": {"furthest_move": "Ga by 0.35 Å", "bonds_broken": "1 Ga–O"}, "atoms_within_3.5_Å_xyz": "H 0.00 0.00 0.00; O -0.94 0.25 0.13; O 1.93 0.13 0.33; Ga -1.32 -0.08 1.97; O 0.08 -1.51 1.92; Ga 1.57 -0.38 2.12; In -1.55 2.08 -0.84; Zn 2.05 1.90 -0.16; O -1.41 0.61 -2.45; O 1.56 -2.38 -0.52; O -0.01 1.01 2.75; Ga -1.98 -1.08 -1.89; Ga 2.70 -0.96 -1.05; O 0.58 2.72 -1.33; O -1.29 -2.61 -1.18; O 2.04 -0.06 -2.63; In 0.48 1.40 -3.03; Ga 1.16 -2.94 1.26", "H's_wavenumbers_cm⁻¹": [3480, 1112, 721], "formation_energy_eV": {"r²SCAN": -1.13, "HSE06": -0.95, "DD-PBE0": -0.55, "HISS": -0.67, "HSE06, relaxed": -0.92}, "of_which_the_images'_correction_in_r²SCAN_eV": 0.11, "to_add_for_a_free_energy_eV": {"for its H, against 0.05 bar of H₂": {"100 °C": 0.45}}}, {"charge": "0", "searched_without": "any start from the hydroxyl beside trapped electrons, which with one electron may be a form too, and the lowest", "starting_structures": "2, of which 2 gave electrons to the conduction band", "no_form": "r²SCAN found none here, and the hybrids weren't tried."}, {"charge": "−1", "searched_as": "H⁻ on metal", "starting_structures": "45, of which 5 went to another place or bonding and 15 gave electrons to the conduction band", "hydrogen_is": "H on metal", "hydrogen": [{"nearest_O_Å": 2.454, "its_metals": "Ga at 1.61 Å (4 O), Zn at 1.74 Å (3 O)", "Bader_charge_e": -0.45}], "from_the_chosen_site_Å": 2.39, "film's_change": {"furthest_move": "Zn by 0.79 Å", "move_over_0.5_Å": "1 Zn, 1 O and 1 Ga", "bonds_broken": "1 Ga–O and 1 Zn–O", "bonds_made": "1 In–O, 1 Ga–O and 1 Zn–O"}, "atoms_within_3.5_Å_xyz": "H 0.00 0.00 0.00; Ga 0.89 1.31 0.26; Zn -0.13 -1.50 -0.86; O -2.18 -0.50 1.02; Ga 1.19 -1.05 1.91; O 0.59 -2.34 0.80; O 0.34 0.48 2.51; O 2.48 -0.29 0.74; O -0.55 2.45 0.71; O 1.40 1.67 -1.46; O -1.19 0.39 -2.36; O 1.18 -1.15 -2.30; Ga 0.57 0.51 -2.89; In -1.62 1.36 2.15; O -1.70 -2.56 -1.16; O 2.26 2.24 1.27", "H's_wavenumbers_cm⁻¹": [1852, 934, 807], "highest_filled_Kohn–Sham_level_with_over_8%_on_H,_where_near_or_over_the_valence_edge_eV": {"r²SCAN": -1.16, "HSE06": -2.11, "DD-PBE0": -3.09, "HISS": -2.94, "HSE06, relaxed": -2.19}, "formation_energy_eV": {"r²SCAN": 1.2, "HSE06": 1.1, "DD-PBE0": 0.68, "HISS": 0.77, "HSE06, relaxed": 1.06}, "of_which_the_images'_correction_in_r²SCAN_eV": 0.09, "to_add_for_a_free_energy_eV": {"for its H, against 0.05 bar of H₂": {"100 °C": 0.34}}}, {"charge": "−1", "searched_as": "a hydroxyl beside two trapped electrons", "starting_structures": "92, of which 50 gave electrons to the conduction band, 4 trapped their charge elsewhere in the film and 6 went to another place or bonding", "hydrogen_is": "a hydroxyl", "hydrogen": [{"nearest_O_Å": 0.969, "next_O_Å": 1.94, "between_those_O_Å": 2.71, "nearest_O's_metals": "Ga at 2.05 Å (5 O), Ga at 2.09 Å (6 O), In at 2.38 Å (5 O)", "Bader_charge_e": 0.58}], "trapped_electrons": {"of_the_highest_filled_level": "In with 5 O has 19% (and gains 0.53 e), Zn with 3 O has 17% (and gains 0.35 e)", "closest_of_those_metals": "In–Zn at 2.70 Å, against 3.16 in the perfect film"}, "from_the_chosen_site_Å": 2.89, "film's_change": {"furthest_move": "O by 1.86 Å", "move_over_0.5_Å": "1 O and 1 Zn", "bonds_broken": "1 In–O and 2 Zn–O", "bonds_made": "1 Ga–O and 2 Zn–O"}, "atoms_within_3.5_Å_xyz": "H 0.00 0.00 0.00; O -0.61 -0.53 -0.53; O 1.44 1.24 -0.41; O 1.00 -1.25 1.48; Ga -0.49 -2.21 0.62; Ga -2.41 0.05 0.37; Ga 2.21 0.22 1.05; In 0.99 -0.39 -2.28; In -0.16 2.55 -1.06; O -1.62 1.24 1.87; O -2.14 1.83 -0.57; O -2.15 -1.66 1.15; O -0.47 1.32 -2.87; O 1.64 1.30 2.46; Zn 2.42 -2.31 -1.02", "H's_wavenumbers_cm⁻¹": [3650, 930, 804], "trapped_electrons'_Kohn–Sham_level_eV": {"r²SCAN": 0.23, "HSE06": -0.1, "DD-PBE0": -0.88, "HISS": -0.37, "HSE06, relaxed": -0.49}, "formation_energy_eV": {"r²SCAN": 1.4, "HSE06": 1.36, "DD-PBE0": 1.02, "HISS": 1.35, "HSE06, relaxed": 1.26}, "of_which_the_images'_correction_in_r²SCAN_eV": 0.09, "to_add_for_a_free_energy_eV": {"for its H, against 0.05 bar of H₂": {"100 °C": 0.45}}, "relaxed_at_+1,_in_r²SCAN_at_the_lower_cutoff": {"over_the_form_given_at_+1_eV": 1.02, "film's_furthest_atom_from_its_first_place_Å": 0.98}}], "level_(+1/−1)_from_the_conduction_edge_eV": {"r²SCAN": 1.16, "HSE06": 1.03, "DD-PBE0": 0.61, "HISS": 0.72, "HSE06, relaxed": 0.99}, "that_level_with_each_form_at_−1_eV": {"searched as H⁻ on metal": {"r²SCAN": 1.16, "HSE06": 1.03, "DD-PBE0": 0.61, "HISS": 0.72, "HSE06, relaxed": 0.99}, "searched as a hydroxyl beside two trapped electrons": {"r²SCAN": 1.27, "HSE06": 1.16, "DD-PBE0": 0.78, "HISS": 1.01, "HSE06, relaxed": 1.09}}, "stable_charge_at_the_conduction_edge,_before_any_hop": {"r²SCAN": "+1", "HSE06": "+1", "DD-PBE0": "+1", "HISS": "+1", "HSE06, relaxed": "+1"}, "those_methods_agree_on_it": true, "notes": ["In the first form at −1, the film doesn't go back once the defect is undone, but in r²SCAN stays 0.09 eV over where it began.", "In the second form at −1, in r²SCAN and HSE06, the highest filled level lies over the conduction edge or within 0.3 eV of it, so in a larger cell the band may take its electrons."], "note_on_the_runs": "A run of rough relaxations has up to four, with the time of all and the steps of the longest.", "run_times": ["rough r²SCAN relaxations of a search, in our DFT code, 58 runs (174 to 175 atoms): 63 to 2,197 s each on 4 vCPUs (AMD EPYC, Intel Xeon).", "relaxations with a learned potential, and not DFT, 2 runs (175 atoms): 7 to 13 s each on one shared H100.", "r²SCAN relaxation and single point, in our DFT code, 5 runs (174 to 175 atoms): 213 to 571 s each on 8 vCPUs (AMD EPYC, Intel Xeon).", "single points in HSE06, DD-PBE0, HISS, with the search for lower states, in our DFT code, 3 runs (174 to 175 atoms): 1,124 to 1,868 s each on 16 vCPUs (AMD EPYC, Intel Xeon).", "HSE06 relaxation and single point, in our DFT code, 3 runs (174 to 175 atoms): 381 to 1,232 s each on 16 vCPUs (AMD EPYC, Intel Xeon).", "r²SCAN force constants by finite differences, in our DFT code, 3 runs (175 atoms): 563 to 830 s each on 8 vCPUs (Intel Xeon).", "the molecule H₂ in each method, in our DFT code (2 atoms): 59 s on one H200.", "single points in HSE06, DD-PBE0, HISS, with the search for lower states, in our DFT code (175 atoms): 48 s on one H100.", "HSE06 relaxation and single point, in our DFT code (175 atoms): 25 s on one H100.", "single points in r²SCAN, HSE06, DD-PBE0, HISS, with the search for lower states, in our DFT code (174 atoms): 2,889 s on 32 vCPUs (AMD EPYC).", "single points in HSE06, with the search for lower states, in our DFT code (174 atoms): 39 s on one H100."]}